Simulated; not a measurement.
{"formula": "TaSe2", "space_group": "P-6m2", "property": "relaxed structure and formation energy", "method": {"name": "r²SCAN+rVV10", "program": "dft", "known_error": "On layered crystals in our tests, it missed measured formation enthalpies by 0.08 eV per atom and volumes by 1.9% on average. Its competing phases and elements may have used any of our builds. Put on one zero, their energies agreed within 0.13 meV per atom in nine of ten, but about one magnetic run in fifty ended in another state."}, "notes": ["A learned potential took the relaxation's first steps, and DFT finished it. No distortion of lower symmetry was looked for, except any that an order of spins or orbitals brings, so the crystal may be unstable against one.", "The values with spin–orbit coupling rest on a further run, with no atom moved and the spins started along c. All the others leave it out.", "The hull is built from a list of measured and predicted phases of these elements, in the same method. Most of those were relaxed by a learned potential and then loosely by DFT, which in a few left the potential's cell as it was.", "In our tests the cohesive energies of 22 transition metals missed by 0.4 eV per atom on average, and a compound carries its elements' errors in proportion.", "The states at the Fermi level are averaged over about 0.1 eV.", "A label such as Ta1 counts that element's sites, in the structure's order.", "The formation energy is relative to bcc Ta and trigonal Se.", "The magnetic orders were compared without spin–orbit coupling, which is strong on Ta, and can change which is lowest."], "caution": "Some of these results are doubtful; see the notes after them.", "values": {"formation_energy_eV_per_atom": -0.938, "energy_above_hull_meV_per_atom": 0, "cohesive_energy_eV_per_atom": 5.52, "band_gap_eV": 0.0, "states_at_fermi_level_per_eV_per_atom": 0.45, "unenhanced_sommerfeld_coefficient_mJ_per_K2_per_mol_of_atoms": 1.06, "density_g_per_cm3": 8.42, "volume_Å3_per_atom": 22.29, "magnetic_order": "ferromagnetic", "kind_of_order_is_decided_in_this_method": false, "net_moment_μB_per_formula_unit": 0.78, "formation_energy_with_spin_orbit_eV_per_atom": -0.935, "band_gap_with_spin_orbit_eV": 0.0, "states_at_fermi_level_with_spin_orbit_per_eV_per_atom": 0.61, "dimensions_of_bonding": 2, "is_polar": false, "nearest_neighbours_Å": {"Ta–Se": 2.6}, "neighbours": {"Ta1, Ta2 and Ta3": "6 Se at 2.60 Å and 6 Ta at 3.46 Å [TaSe₆ trigonal prism]", "Se1, Se2, Se3 and Se4": "3 Ta at 2.60 Å"}, "lowest_mixture_of_other_formulas": [{"formula": "Ta7Se12", "space_group": "C2/m", "share_of_atoms": 0.704, "formation_energy_eV_per_atom": -0.915, "structure_is_by_analogy": true}, {"formula": "TaSe3", "space_group": "P2_1/m", "share_of_atoms": 0.296, "formation_energy_eV_per_atom": -0.762, "structure_is_from": "the Materials Project"}], "energy_above_that_mixture_meV_per_atom": -68}, "measured": ["Measured on TaSe2 (P63/mmc): Sommerfeld coefficient 1.5 mJ/(K² mol of atoms) (with the Fermi surface partly gapped by charge-density waves, from the heat capacity).", "Measured on Se2Ta (phase not stated): band gap 0 eV (a metal, no gap).", "Measured on TaSe2 (P63/mmc): band gap 0 eV (a metal, no gap).", "Measured: density 8.665 g/cm³ (4Ha).", "Measured on TaSe2 (P63/mmc): volume 21.75 Å³/atom (diffraction).", "Measured on TaSe2 (P63/mmc): volume 21.58 Å³/atom (diffraction)."], "structure": {"cell": {"a": 3.455, "c": 25.866}, "sites": [["Ta", "1a", 0, 0, 0], ["Ta", "1d", "1/3", "2/3", 0.5], ["Ta", "2g", 0, 0, 0.2491], ["Se", "2g", 0, 0, 0.4356], ["Se", "2h", "1/3", "2/3", 0.0644], ["Se", "2i", "2/3", "1/3", 0.1849], ["Se", "2i", "2/3", "1/3", 0.3136]], "relaxed_in": "r²SCAN+rVV10", "before_relaxation": {"source": "a calculated one from the Materials Project", "space_group": "P-6m2", "cell": {"a": 3.474, "c": 26.901}, "sites": [["Ta", "1a", 0, 0, 0], ["Ta", "1d", "1/3", "2/3", 0.5], ["Ta", "2g", 0, 0, 0.2512], ["Se", "2g", 0, 0, 0.4382], ["Se", "2h", "1/3", "2/3", 0.0619], ["Se", "2i", "2/3", "1/3", 0.1894], ["Se", "2i", "2/3", "1/3", 0.3132]]}}, "notes_on_the_results": {"notes": ["Through its 6 Se, each Ta shares edges with 6 Ta.", "The strongest bonds, judged by their lengths, form layers, and the shortest contact between those is Se–Se at 3.70 Å.", "Another structure of this formula, a measured one (COD 2310532) in space group P6_3/mmc, is level with the crystal, and has nearly the same volume.", "The magnetic order is undecided, since the lowest states are too close to rank with confidence. DFT often gives a metal weak moments that the real one lacks, so this one's may not be real.", "Spin–orbit coupling's change in the states at the Fermi level is so large that it may come from a sharp peak in the density of states, and is then unreliable.", "Spin–orbit coupling takes its largest spin moment from 0.41 to 0.27 μB."]}, "run_times": {"relaxation_and_ground_state": ["r²SCAN+rVV10 single point, 2 runs (12 atoms): 13 s (288 k-points, light settings) and 18 s (49 k-points, spin-polarised) on 4 vCPUs (AMD EPYC).", "r²SCAN+rVV10 single point, 9 runs (spin-polarised, light settings): from 12 s (12 atoms, 288 k-points) to 60 s (24 atoms, 144 k-points) on 16 vCPUs (AMD EPYC), summing to 4.2 min.", "r²SCAN+rVV10 relaxation, 3 runs (12 atoms, spin-polarised): from 27 s (392 k-points, 4 steps) to 72 s (242 k-points, 7 steps) on 16 vCPUs, summing to 2.3 min.", "r²SCAN+rVV10 single point with band energies, 3 runs (12 atoms, 392 k-points, spin-polarised): from 26 s (bands at 10 k-points) to 52 s (bands at 104 k-points) on 16 vCPUs (AMD EPYC), summing to 1.8 min.", "r²SCAN+rVV10 single point with density of states (12 atoms, 162 k-points, 1,296-point k-mesh for the density of states, spin-polarised): 28 s on 16 vCPUs (AMD EPYC).", "r²SCAN+rVV10+SOC single point with density of states (12 atoms, 162 k-points, 1,296-point k-mesh for the density of states): 6.1 min on 16 vCPUs (AMD EPYC).", "Together these used 4.0 vCPU-hours."]}}